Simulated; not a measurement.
{"formula": "LiYb(CN2)2", "space_group": "Pbcn", "property": "refractive index and optical absorption", "method": {"name": "r²SCAN by independent particles, moved to HSE06's gap, without excitons, local fields, phonons or spin–orbit coupling", "program": "dft", "known_error": "We have no test on compounds of ytterbium, and in our tests on 54 other crystals with direct gaps over 1.2 eV, it missed the refractive index measured below the gap by 3% on average."}, "notes": ["Spin–orbit coupling, which is left out, splits a partly filled f shell, and may change the gap and this spectrum markedly.", "The onsets share the error of HSE06's gap. We have no test on such magnets, and in our tests on 44 magnetic insulators of 3d metals HSE06 missed the measured gap by 0.7 eV on average.", "The remaining notes are on the crystal's structure and ground state.", "r²SCAN binds trivalent Yb too weakly, by about 0.6 eV for each Yb atom beyond its usual error, and divalent YbCl₂ by 0.4, in our tests against measurement. It also puts Yb's filled 4f levels too high, which narrows the gap of a compound of divalent Yb or closes it.", "Beside the open 4f shell of trivalent Ce, Eu or Yb, the gap in r²SCAN usually opens at the 4f levels, and was 4 to 8 times too narrow in our tests on five oxides.", "r²SCAN can choose the wrong magnetic order, or give one to a crystal that really has none."], "caution": "Some of these results are doubtful; see the notes after them.", "structure": {"cell": {"a": 9.807, "b": 6.863, "c": 5.988}, "sites": [["Li", "4c", 0, 0.108, 0.25], ["Yb", "4c", 0, 0.6376, 0.25], ["C", "8d", 0.2478, 0.1142, 0.5792], ["N", "8d", 0.1241, 0.1205, 0.5845], ["N", "8d", 0.1265, 0.3929, 0.0739]], "relaxed_in": "r²SCAN", "starting_structure": "a calculated one from the Materials Project"}, "values": {"refractive_index_at_long_wavelengths": 1.98, "electronic_permittivity": 3.91, "refractive_index_at_589_nm": 2.07, "refractive_index_at_589_nm_by_polarisation": {"along a": 2.49, "along b": 1.79, "along c": 1.85}, "birefringence_at_long_wavelengths": 0.628, "birefringence_at_589_nm": 0.698, "abbe_number": 11, "onset_of_direct_absorption_at_1_per_μm_eV": 3.23, "onset_above_band_gap_eV": 0.26, "onset_of_direct_absorption_at_10_per_μm_eV": 3.32, "direct_absorption_at_589_nm_per_μm": 0, "efficiency_of_an_ideal_solar_cell_0.5_μm_thick_by_direct_absorption_percent": 3.3}, "ground_state": {"method": "r²SCAN", "program": "dft", "energy_above_hull_meV_per_atom": 0, "magnetic_order": "ferromagnetic", "kind_of_order_is_decided_in_this_method": false}, "notes_on_the_results": {"notes": ["The shift to HSE06's gap, of 2.78 eV, is probably set by d or f levels. It would then be false for the other transitions, and this spectrum far from the real one.", "Every transition is moved up by 2.78 eV, which makes the least direct gap 2.99 eV, as in HSE06. The band gap in HSE06 is 2.97 eV, and without a phonon or the flip of a spin nothing is absorbed between the two.", "The transition across r²SCAN's least direct gap, at Γ, is forbidden or nearly so: its Kane energy 2|p|²/m is under 0.01 eV. No transition at that point up to 3.0 eV higher has a mean Kane energy of 1 eV.", "Some polarisation reaches 1 per μm at 3.04 eV, and at 3.26 eV all of them do, a spread of 0.22 eV. By axis, it is first reached at 3.04 eV along a, 3.26 eV along b and 3.23 eV along c. In between, the strongest absorption falls back to 1.0 per μm, at 3.16 eV.", "Up to 10 eV, the mean ε₂, smoothed, has peaks of 4.2 at 3.8 eV, 5.4 at 8.5 eV and 6.0 at 9.4 eV.", "Sunlight (AM1.5G) offers 2.0 mA/cm² above the band gap of 2.97 eV, of which a film 500 nm thick on a mirror, with no reflection at its front, absorbs 1.3. With only the radiative loss of a perfect absorber with that gap, a film's efficiency would be 3.3%. That is as uncertain as the absorption near the edge.", "The shift exceeds the gap that it corrects, so the strength of the absorption near the edge is uncertain. Where that absorption is strong, the index is uncertain too, even at long wavelengths. In a magnet one shift for all transitions is crude, and those within an ion's own shell, which colour many such crystals, are missing. Its magnetic order, with its orbitals, has less symmetry than the given structure, and so adds to any difference between polarisations. Domains, or warmth, would average that part out. Local fields, which are strong in a molecule or a molecular ion, would lower the index most along its bonds, and can halve the birefringence. r²SCAN misplaces the f levels of Yb, so the transitions from or to them are unreliable.", "The remaining notes are on the crystal's structure and ground state.", "Learned potentials relaxed some other structures of this formula and put them higher, and DFT didn't calculate them, so one may still be lower.", "The magnetic order is undecided, since the lowest states are too close to rank with confidence.", "The gap depends on the order: in r²SCAN and on the same k-points, another state, with opposed spins and no net moment, has a gap that is 0.09 eV wider.", "A distortion to a lower symmetry shifts atoms by up to 0.07 Å, which is averaged out in the structure that is given."]}, "run_times": {"this_property": ["HSE06 single point with band energies (32 atoms, 24 k-points, bands at 4 k-points, spin-polarised): 58 min on 16 vCPUs (AMD EPYC).", "r²SCAN single point with independent-particle optics, with its SCF unconverged (32 atoms, 96 k-points, 110 empty bands, spin-polarised): 6.1 min on 16 vCPUs (AMD EPYC).", "r²SCAN single point with independent-particle optics (32 atoms, 96 k-points, 110 empty bands, spin-polarised): 26 min on 32 vCPUs (AMD EPYC).", "r²SCAN single point with independent-particle optics (32 atoms, 96 k-points, 1 k-point for the optics, 57 empty bands, spin-polarised): 11 min on 16 vCPUs (AMD EPYC).", "Together these used 34 vCPU-hours."]}}